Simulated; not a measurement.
{"formula": "NaMnSeS", "space_group": "Pmmn", "property": "band gap", "method": {"name": "HSE06, without phonons or spin–orbit coupling", "program": "dft", "known_error": "In our tests on 44 magnetic insulators of 3d metals, HSE06 missed the measured gap, mostly an edge of absorption, by 0.7 eV on average, and was usually too wide."}, "notes": ["Whether the gap is direct is judged in the zone of the magnetic cell, which is twice as large as the crystal's primitive cell and folds its bands.", "HSE06 can hold up moments and open a false gap in a compound that is really a metal, as many with one d electron or a mixed valence are.", "The remaining notes are on the crystal's structure and ground state.", "r²SCAN can choose the wrong magnetic order, or give one to a crystal that really has none."], "caution": "The crystal's structure or ground state is in some doubt; see the notes after the results.", "values": {"band_gap_eV": 0.88, "gap_type": "indirect", "least_direct_gap_eV": 0.96}, "structure": {"origin_choice": 2, "cell": {"a": 3.539, "b": 5.753, "c": 7.96}, "sites": [["Na", "2a", 0.25, 0.25, 0.1374], ["Mn", "2a", 0.25, 0.25, 0.6113], ["Se", "2b", 0.25, 0.75, 0.1706], ["S", "2b", 0.25, 0.75, 0.5848]], "relaxed_in": "r²SCAN", "starting_structure": "a calculated one, made by putting other elements into a structure from the Materials Project or the Crystallography Open Database and relaxing it with the learned potential PET-OMat"}, "ground_state": {"method": "r²SCAN", "program": "dft", "energy_above_hull_meV_per_atom": 1, "band_gap_eV": 0.37, "magnetic_order": "antiferromagnetic"}, "notes_on_the_results": {"notes": ["The remaining notes are on the crystal's structure and ground state.", "In its magnetic order, a distortion strains the crystal by up to 0.3%, which is averaged out in the structure that is given."]}, "run_times": {"this_property": ["HSE06 single point with band energies, 2 runs (16 atoms, 3×3×3 k-mesh, bands at 8 k-points, spin-polarised): 20 to 26 s each on 16 vCPUs (AMD EPYC).", "PBEsol+U single point, 2 runs (16 atoms, 8 k-points, spin-polarised): 7 to 11 s each on 4 vCPUs (Intel Xeon).", "PBEsol+U search for the lowest filling of the orbitals (16 atoms, 8 k-points, spin-polarised, light settings): 24 s on 4 vCPUs (Intel Xeon).", "Together these used 15 vCPU-minutes."]}}